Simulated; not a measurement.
{"formula": "Ba3MnMo2O9", "space_group": "C2", "property": "magnetocrystalline anisotropy and orbital moments", "method": {"name": "r²SCAN with spin–orbit coupling, by second variation with a local stand-in for r²SCAN's exchange–correlation kernel in the spins' response", "program": "dft", "known_error": "On insulators with first-row d³ or high-spin d⁵ ions in our tests, it missed the measured anisotropy by up to 0.35 meV per magnetic atom."}, "notes": ["These values belong to the calculated collinear order, which may well not be the real one, and another order would have others.", "The finest k-mesh has 1,944 points, with 120 empty bands and a smearing of 0.1 eV.", "An element's sites are numbered as they come in the structure.", "The remaining notes are on the crystal's structure and ground state.", "The gap in r²SCAN+U may be too narrow, but a U on Mo or W can also open a gap in a crystal that is really a metal.", "r²SCAN+U can choose the wrong magnetic order, or give one to a crystal that really has none.", "With a U, an order of the d orbitals can distort a crystal far more than it really does."], "caution": "Some of these results are doubtful; see the notes after them.", "structure": {"cell": {"a": 10.108, "b": 5.763, "c": 7.114, "beta": 90.73}, "sites": [["Ba", "2a", 0, 0, 0], ["Ba", "4c", 0.1666, 0.495, 0.3365], ["Mn", "2b", 0, 0.9997, 0.5], ["Mo", "4c", 0.1658, 0.4944, 0.8281], ["O", "2a", 0, 0.4992, 0], ["O", "4c", 0.0872, 0.2558, 0.6772], ["O", "4c", 0.0896, 0.7346, 0.6865], ["O", "4c", 0.1745, 0.9911, 0.3248], ["O", "4c", 0.2466, 0.2756, 0.0021]], "relaxed_in": "r²SCAN+U (U = 1.7 eV on Mn and 2.7 eV on Mo)", "starting_structure": "a calculated one from the Open Quantum Materials Database"}, "values": {"anisotropy_constant_MJ_per_m3": null}, "ground_state": {"method": "r²SCAN+U", "program": "dft", "energy_above_hull_meV_per_atom": 11, "magnetic_order": "ferrimagnetic", "kind_of_order_is_decided_in_this_method": false}, "notes_on_the_results": {"notes": ["None of the figures below is given as a value, since r²SCAN loses the gap that the crystal has in its ground state.", "Spin–orbit coupling is added to the collinear state by second variation. In r²SCAN the spin moments within atomic spheres are Mn 4.08, Mo −0.42 μB. This calculation leaves out the U, so its moments and gap differ from the ground state's. The net spin moment gives μ₀M = 0.17 T. The magnetic atoms are taken to be those of Mn and Mo.", "The easiest direction comes out as [0.35 0 1]. Spins along b cost 0.070 meV per magnetic atom more, and along [1 0 −0.70], the hardest, 0.274. The barrier between the first two is K = 0.162 MJ/m³, to within about 0.028 from the k-points and their smearing.", "Orbital moments within atomic spheres, in second variation, with the spins along [0.35 0 1] and then along b, and positive where parallel to the atom's spin: Mn 0.006 and 0.005; Mo −0.043 and −0.046; O4 0.002 and 0.002 μB.", "In the calculated order, spins are opposed in all of the Mn–Mo pairs at 4.04 Å and in all at 4.08 Å. The real crystal's pattern can be another.", "The remaining notes are on the crystal's structure and ground state.", "The crystal's relaxation began in space group P-3m1 with 15 atoms in the primitive cell, and didn't keep that symmetry.", "The magnetic order is undecided, since the lowest states are too close to rank with confidence.", "The gap depends on the order: in r²SCAN+U and on the same k-points, another state, with opposed spins and no net moment, has a gap that is 0.43 eV wider."]}, "run_times": {"this_property": ["r²SCAN single point with force-theorem magnetic anisotropy, 3 runs (15 atoms, spin-polarised): from 51 s (75 k-points) to 8.9 min (243 k-points, 1,944-point k-mesh for the non-self-consistent bands) on 16 vCPUs (AMD EPYC), summing to 12 min.", "pymatgen, Ewald sums of magnetic dipoles: 1 s on 4 vCPUs (AMD EPYC).", "Together these used 3.2 vCPU-hours."]}}